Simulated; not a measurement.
{"formula": "Ca3Fe4V6O24", "space_group": "P-1", "property": "Bader charges", "method": {"name": "r²SCAN+U (U = 2.5 eV on Fe and 1 eV on V), with Bader's analysis of the density", "program": "our DFT code", "known_error": "In our tests on over 100 crystals, our DFT code's and VASP's mean charges of an element differed by 0.01 e in the median, and by about 0.3 e at most, in perchlorates, where our DFT code's match a calculation with all the electrons."}, "notes": ["Sites are numbered by element in the order of the structure's list, and are given only where an element's atoms differ by 0.05 e or more.", "A Bader charge is not an oxidation state: in a salt it's usually smaller, and in an alloy it also counts how the atoms share the space.", "Our own script averages the atoms' charges, and gives any maximum of the density on a bond between two like atoms of a non-metal or metalloid to those atoms.", "The remaining notes are on the crystal's structure and ground state.", "In our tests on oxides, the gap in r²SCAN with a U missed measured ones by 0.5 eV on average, and was about as often too wide as too narrow.", "r²SCAN+U can choose the wrong magnetic order, or give one to a crystal that really has none."], "structure": {"cell": {"a": 6.768, "b": 8.535, "c": 9.957, "alpha": 106.28, "beta": 105.99, "gamma": 104.67}, "sites": [["Ca", "1a", 0, 0, 0], ["Ca", "2i", 0.2992, 0.8145, 0.2971], ["Fe", "2i", 0.0462, 0.7063, 0.5257], ["Fe", "2i", 0.3743, 0.4568, 0.1028], ["V", "2i", 0.1141, 0.5948, 0.8349], ["V", "2i", 0.2052, 0.1592, 0.7584], ["V", "2i", 0.394, 0.249, 0.3659], ["O", "2i", 0.0073, 0.2099, 0.6448], ["O", "2i", 0.0752, 0.552, 0.6445], ["O", "2i", 0.1247, 0.5196, 0.1506], ["O", "2i", 0.1647, 0.8014, 0.923], ["O", "2i", 0.1765, 0.9486, 0.6834], ["O", "2i", 0.2028, 0.217, 0.9397], ["O", "2i", 0.2433, 0.313, 0.466], ["O", "2i", 0.2384, 0.0412, 0.2419], ["O", "2i", 0.3348, 0.5398, 0.9254], ["O", "2i", 0.3621, 0.7571, 0.519], ["O", "2i", 0.4311, 0.368, 0.2579], ["O", "2i", 0.4536, 0.2839, 0.7687]], "relaxed_in": "r²SCAN+U (U = 2.5 eV on Fe and 1 eV on V)", "starting_structure": "a calculated one from the Materials Project"}, "values": {"mean_charges_e": {"Ca": 1.64, "Fe": 2.01, "V": 2.3, "O": -1.11}, "charges_of_unlike_sites_e": {"O1": -1.16, "O2": -1.14, "O3": -1.15, "O4": -0.97, "O5": -1.04, "O6": -1.15, "O7": -1.05, "O8": -1.15, "O9": -1.18, "O10": -1.19, "O11": -1.07, "O12": -1.12}, "mean_basin_volumes_Å3": {"Ca": 12.7, "Fe": 7.7, "V": 7.5, "O": 15.6}}, "ground_state": {"method": "r²SCAN+U", "program": "our DFT code", "energy_above_hull_meV_per_atom": 14, "magnetic_order": "antiferromagnetic"}, "run_times": {"this_property": ["Our DFT code, r²SCAN+U single point with Bader charges (37 atoms, 96 k-points, spin-polarised): 3.4 min on 16 vCPUs (AMD EPYC)."]}}